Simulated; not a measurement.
{"formula": "CoSn2", "space_group": "I4/mcm", "property": "surface energy and work function", "of": {"face": "(1 0 0)", "termination": "Sn, with Co at 1.06 Å beneath it as cut"}, "method": {"name": "r²SCAN on a slab", "program": "dft"}, "notes": ["The cut breaks 34.8 Sn–Sn (3.10 to 3.33 Å) and 23.2 Co–Sn (2.72 Å) bonds per nm², for the two new faces together.", "The slab is bare and stoichiometric. A learned potential (PET-OMat) chose its cut and starting positions, from which r²SCAN relaxed it.", "The values leave out spin–orbit coupling.", "The remaining notes are on the crystal's structure and ground state.", "A real form can lie above another if it is made at high pressure or temperature. DFT can also misrank two forms, as r²SCAN puts rutile above anatase, and hcp Co above bcc.", "r²SCAN puts the magnetic metals Cr, Fe and Co too low in energy beside many of their compounds, so one that has been made can seem unstable, most of all where that element is among its competing phases. r²SCAN puts grey tin, the reference for Sn, about 0.1 eV per atom too far below white tin, the metal (against the real difference in Mehl et al., arXiv:2010.07168). So a metal's formation energy can be about 0.1 eV too high for each Sn atom, as our fit to measured intermetallics also finds, with a wide scatter. That changes its energy above the hull only where elemental Sn is a competing phase.", "r²SCAN can give a metal moments that are too large, or that the real one lacks, and can choose the wrong order."], "caution": "Some of these results are doubtful; see the notes after them.", "structure": {"cell": {"a": 6.32, "c": 5.452}, "sites": [["Co", "4a", 0, 0, 0.25], ["Sn", "8h", 0.1671, 0.6671, 0]], "relaxed_in": "r²SCAN", "starting_structure": "a measured one from the Crystallography Open Database", "slab": {"atoms": 24, "thickness_A": 12.6, "surface_cell": {"a": 5.45, "b": 6.32, "gamma": 90.0}}}, "values": {"surface_energy_J_per_m2": null, "work_function_eV": null}, "ground_state": {"method": "r²SCAN", "program": "dft", "energy_above_hull_meV_per_atom": 112, "magnetic_order": "antiferromagnetic"}, "notes_on_the_results": {"notes": ["The slab, or the cell that it's set against, may not have kept the crystal's state of spins and orbitals. So its figures are unreliable, and none is given as a value.", "The remaining notes are on the crystal's structure and ground state.", "Another structure of this formula, one built by analogy with a form of IrSn₂, in space group Fm-3m, lies 55 meV per atom below the crystal."], "on_the_method": {"known_error": "None applies, since it gives no value."}}, "run_times": {"this_property": ["The learned potential PET-OMat, first guess at the structure, which DFT may not use (12 atoms): 7 s on 4 vCPUs (Intel Xeon).", "The learned potential PET-OMat, screening and relaxations of candidate slabs, 3 runs (at most 96 atoms): from 36 s (1 face) to 1.7 min (13 faces) on 16 vCPUs, summing to 3.1 min.", "r²SCAN relaxation in a fixed cell, 3 runs (spin-polarised, cell with vacuum): from 8.2 min (36 atoms, 30 k-points, 6 steps) to 67 min (24 atoms, 42 k-points, 4 steps) on 16 vCPUs (AMD EPYC), summing to 90 min.", "r²SCAN relaxation in a fixed cell (36 atoms, 35 k-points, spin-polarised, cell with vacuum, 7 steps): 51 min on 32 vCPUs (AMD EPYC).", "r²SCAN single point, 7 runs (spin-polarised): from 30 s (12 atoms, 990 k-points) to 9.8 min (36 atoms, 70 k-points, cell with vacuum) on 16 vCPUs, summing to 37 min.", "r²SCAN relaxation in a fixed cell, with its SCF unconverged, 2 runs (spin-polarised, cell with vacuum): 8.7 min (24 atoms, 42 k-points) and 9.1 min (36 atoms, 35 k-points, 3 steps) on 16 vCPUs (AMD EPYC).", "Together these used 67 vCPU-hours.", "These runs were for 4 cuts of its faces together."]}}